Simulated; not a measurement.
{"formula": "Nb4OTe9I4", "space_group": "C2/c", "property": "band gap", "method": {"name": "HSE06, without phonons or spin–orbit coupling, but for the values that name the coupling", "program": "dft", "known_error": "We have no test on such crystals, and in our tests on other compounds of early transition metals HSE06 was usually wider than the measured gap, mostly an edge of absorption, by 0.4 to 1.0 eV."}, "notes": ["HSE06's band edges were sought on its k-mesh, at points where the ground state's bands lie at or near their edges, and where its own levels pointed to a narrower gap. So a place that symmetry doesn't fix is usually taken from those bands, and is only rough.", "The change that spin–orbit coupling makes to the gap is from HSE06 made self-consistent with it.", "Coordinates of k are in the reciprocal axes of the conventional cell."], "caution": "The crystal's structure or ground state is in some doubt; see the notes after the results.", "structure": {"cell": {"a": 22.28, "b": 6.233, "c": 20.093, "beta": 122.67}, "sites": [["Nb", "8f", 0.0631, 0.0646, 0.3571], ["Nb", "8f", 0.0797, 0.3052, 0.236], ["O", "4e", 0, 0.2468, 0.25], ["Te", "4e", 0, 0.7034, 0.25], ["Te", "8f", 0.0253, 0.363, 0.4329], ["Te", "8f", 0.0558, -0.0021, 0.6231], ["Te", "8f", 0.1726, 0.3679, 0.4054], ["Te", "8f", 0.181, -0.0042, 0.8365], ["I", "8f", 0.1428, 0.1863, 0.9964], ["I", "8f", 0.1743, 0.4357, 0.7189]], "relaxed_in": "r²SCAN+rVV10", "starting_structure": "a calculated one from the Materials Project"}, "values": {"band_gap_eV": 0.94, "gap_type": "indirect", "valence_top_at": "near k = (0, 0.17, 0)", "conduction_bottom_at": "zone-boundary point k = (1, 0, 0)", "least_direct_gap_eV": 1.0, "least_direct_gap_at": "near k = (0.11, 0, 0.17)", "band_gap_with_spin_orbit_eV": 0.93, "least_direct_gap_with_spin_orbit_eV": 1.0}, "ground_state": {"method": "r²SCAN+rVV10", "program": "dft", "energy_above_hull_meV_per_atom": 11, "band_gap_eV": 0.4, "band_gap_with_spin_orbit_eV": 0.4, "magnetic_order": "none"}, "notes_on_the_results": {"notes": ["The coupling changes the ground state's gap by at most a third, and on average narrows its direct gaps by under a third of the least one, so the bands are taken not to be inverted by it.", "The remaining notes are on the crystal's structure and ground state.", "The ground state's band edges weren't searched for again with spin–orbit coupling, so its gap with that may be too wide."]}, "run_times": {"this_property": ["HSE06 single point with band energies, 2 runs (36 atoms): 68 s (12 k-points, bands at 3 k-points) and 87 s (5 k-points, bands at 8 k-points) on 32 vCPUs (AMD EPYC).", "HSE06 single point, 2 runs (36 atoms): 32 s (5 k-points) and 50 s (12 k-points) on 32 vCPUs.", "HSE06+SOC single point with band energies (36 atoms, 12 k-points, bands at 2 k-points): 12 min on 32 vCPUs (AMD EPYC).", "Together these used 8.3 vCPU-hours."]}}